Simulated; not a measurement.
{"material": "monolayer HfS₂ on Au(111)", "family": "contacts to monolayer semiconductors", "design": {"channel": "HfS2", "contact": "Au", "face": null}, "system": "monolayer HfS₂ on Au(111)", "channel": "HfS₂", "contact": "Au", "contact_structure": "fcc", "contact_face": "(111)", "method": "One unstrained sheet on a slab of the contact, relaxed in r²SCAN+rVV10 by our DFT code, with 0.1 eV of Gaussian smearing, from a structure that the learned potential PET-MAD had chosen and relaxed. The free sheet's HSE06 band edges, with spin–orbit shifts from r²SCAN in VASP, are placed by the electrostatic potential at the sheet's innermost atoms. The values are the cells' weighted mean.", "check_against_measurements": {"summary": "Against published spectra of 18 monolayers on clean conductors (such as those of Bruix et al.), hole barriers were 0.20 eV off (root mean square, and 0.64 at worst), and the change from one channel to another 0.13 eV off, while three monolayer transistors' electron barriers (Xing et al. and Liu et al.) were 0.16 to 0.63 eV under the calculated ones. The change from one contact to another is much less sure: in those spectra it was 0.23 eV off, no better than predicting no change (0.20), and in devices, mostly of thicker flakes that were calculated as one sheet, it was 0.34 eV off against 0.42, a gain that rests on one laboratory's series, with only 5 of 14 large calculated changes measured at half their size or more. One more measured contact gave no result, as its relaxation didn't settle. A later comparison, with one spectrum each of MoSSe, WSSe, PtTe₂, phosphorene, arsenene and PbI₂ (such as that of Sakano et al.), was worse: their hole barriers were 0.38 eV off (0.73 for phosphorene), and a change of channel 0.41 eV, against 0.73 for predicting none. Beyond those, only the dichalcogenides of Mo and W, PtSe₂, InSe and GaSe were compared. The other properties, the metallic compounds and most of the other contacts weren't.", "properties": {"electron barrier": {"bar": "missed, with an error of 0.23 eV in a change of contact in spectra, against 0.20 for predicting no change, though it met the bar in devices and, over all the spectra, for a change of channel", "least_change_taken_as_resolved": "0.45 eV"}, "hole barrier": {"bar": "missed, with an error of 0.23 eV in a change of contact in spectra, against 0.20 for predicting no change, though it met the bar in devices and, over all the spectra, for a change of channel", "least_change_taken_as_resolved": "0.45 eV"}}, "failed": {"a barrier's change between two contacts, against spectra": "an error in a change of 0.23 eV, against a bar of 0.40 and 0.20 for predicting no change, though it beat that against devices"}}, "limits": "This is an ideal, clean and static contact to an undoped sheet, unlike a metal that is evaporated straight onto one. The free sheet's edges are moved rigidly, which leaves out the contact's screening of the gap and the mixing of their states. Barriers read from transistors can be far lower. Only pure Fe, Co and Ni have spin, and no charge density wave is looked for, though a contact's free top layer can relax into one. The sheet can shift one thin slab's work function by up to about 0.3 eV.", "definitions": "The electron barrier is the sheet's conduction edge less the Fermi level, and the hole barrier the Fermi level less its valence edge. The spacing is between the two facing planes of atoms. The work of separation parts the two without letting either relax.", "free_sheet": {"structure": "1T", "lattice_A": [3.633, 3.633], "ionisation_energy_eV": 6.946, "electron_affinity_eV": 4.893}, "values": {"electron_barrier_eV": 0.309, "hole_barrier_eV": 1.744, "work_function_of_slab_underside_eV": 5.305, "vacuum_level_change_on_adding_sheet_eV": -0.174, "rigid_work_of_separation_J_per_m2": 0.538, "spacing_between_outer_planes_A": 2.809}, "cells": [{"contact_thickness": "4 planes", "contact_strains": [-0.004, -0.004], "area_A2": 137.18, "weight": 0.5, "values": {"electron_barrier_eV": 0.289, "hole_barrier_eV": 1.764, "work_function_of_slab_underside_eV": 5.315, "vacuum_level_change_on_adding_sheet_eV": -0.193, "rigid_work_of_separation_J_per_m2": 0.514, "spacing_between_outer_planes_A": 2.842}, "largest_force_eV_per_A": 0.016, "structure_from_learned_potential": {"cell_A": [[0.0, 12.586, 0.0], [-10.9, -6.293, 0.0], [0.0, 0.0, 27.215]], "symbols": ["Hf", "S", "S", "Hf", "S", "S", "Hf", "S", "S", "Hf", "S", "S", "Hf", "S", "S", "Hf", "S", "S", "Hf", "S", "S", "Hf", "S", "S", "Hf", "S", "S", "Hf", "S", "S", "Hf", "S", "S", "Hf", "S", "S", "Au", "Au", "Au", "Au", "Au", "Au", "Au", "Au", "Au", "Au", "Au", "Au", "Au", "Au", "Au", "Au", "Au", "Au", "Au", "Au", "Au", "Au", "Au", "Au", "Au", "Au", "Au", "Au", "Au", "Au", "Au", "Au", "Au", "Au", "Au", "Au", "Au", "Au", "Au", "Au", "Au", "Au", "Au", "Au", "Au", "Au", "Au", "Au", "Au", "Au", "Au", "Au", "Au", "Au", "Au", "Au", "Au", "Au", "Au", "Au", "Au", "Au", "Au", "Au", "Au", "Au", "Au", "Au", "Au", "Au", "Au", "Au", "Au", "Au", "Au", "Au"], "positions_A": [[-13.309, 3.067, 18.796], [-13.307, 5.177, 20.196], [-11.506, 4.106, 17.315], [-9.677, 3.078, 18.776], [-9.668, 5.179, 20.187], [-7.86, 4.118, 17.31], [-11.491, 6.215, 18.761], [-11.484, 8.315, 20.184], [-9.674, 7.267, 17.309], [-13.298, 9.366, 18.766], [-13.301, 11.455, 20.209], [-11.487, 10.44, 17.312], [-7.851, 6.22, 18.752], [-7.858, 8.316, 20.182], [-6.014, 7.26, 17.311], [-9.672, 9.369, 18.756], [-9.665, 11.462, 20.196], [-7.854, 10.42, 17.309], [-11.488, 12.519, 18.796], [-11.483, 14.617, 20.215], [-9.691, 13.571, 17.315], [-4.212, 6.218, 18.79], [-4.231, 8.319, 20.209], [-2.399, 7.269, 17.327], [-6.04, 9.361, 18.765], [-6.043, 11.465, 20.185], [-4.213, 10.394, 17.313], [-7.861, 12.518, 18.764], [-7.849, 14.616, 20.187], [-6.04, 13.56, 17.312], [-4.225, 12.505, 18.762], [-4.22, 14.608, 20.183], [-2.407, 13.558, 17.31], [-6.033, 15.662, 18.759], [-6.041, 17.755, 20.19], [-4.204, 16.721, 17.312], [-9.757, -3.642, 14.331], [-6.886, -3.293, 14.338], [-8.609, -0.998, 14.344], [-10.317, 1.314, 14.376], [-5.73, -0.65, 14.332], [-7.453, 1.657, 14.332], [-9.161, 3.978, 14.346], [-2.853, -0.32, 14.341], [-4.589, 1.998, 14.33], [-6.313, 4.323, 14.338], [-8.028, 6.64, 14.332], [0.015, 0.003, 14.337], [-1.725, 2.317, 14.34], [-3.458, 4.648, 14.363], [-5.17, 6.985, 14.366], [-0.587, 4.958, 14.37], [-2.295, 7.296, 14.398], [-4.003, 9.63, 14.37], [-1.122, 9.942, 14.378], [-0.191, 1.656, 11.91], [-8.223, -4.306, 11.91], [-9.944, -1.987, 11.91], [-0.765, 6.624, 11.91], [-7.075, -1.656, 11.91], [-8.796, 0.662, 11.91], [-10.517, 2.981, 11.91], [-4.207, -1.325, 11.91], [-5.928, 0.994, 11.91], [-7.649, 3.312, 11.91], [-9.37, 5.63, 11.91], [-1.339, 11.592, 11.91], [-3.06, 1.325, 11.91], [-4.781, 3.643, 11.91], [-6.502, 5.962, 11.91], [-1.912, 3.974, 11.91], [-3.633, 6.293, 11.91], [-5.354, 8.611, 11.91], [-2.486, 8.943, 11.91], [-1.53, 0.662, 9.476], [-9.561, -5.299, 9.476], [-0.382, 3.312, 9.476], [-2.104, 5.63, 9.476], [-8.414, -2.65, 9.476], [-10.135, -0.331, 9.476], [-0.956, 8.28, 9.476], [-5.546, -2.318, 9.476], [-7.266, 0.0, 9.476], [-8.988, 2.318, 9.476], [-10.708, 4.637, 9.476], [-2.677, 10.599, 9.476], [-4.398, 0.331, 9.476], [-6.119, 2.65, 9.476], [-7.84, 4.968, 9.476], [-3.251, 2.981, 9.476], [-4.972, 5.299, 9.476], [-6.693, 7.618, 9.476], [-3.824, 7.949, 9.476], [-2.868, -0.331, 7.0], [0.0, 0.0, 7.0], [-1.721, 2.318, 7.0], [-3.442, 4.637, 7.0], [-9.752, -3.643, 7.0], [-0.574, 4.968, 7.0], [-2.295, 7.287, 7.0], [-6.884, -3.312, 7.0], [-8.605, -0.994, 7.0], [-10.326, 1.325, 7.0], [-1.147, 9.936, 7.0], [-4.016, 9.605, 7.0], [-5.737, -0.662, 7.0], [-7.458, 1.656, 7.0], [-9.179, 3.974, 7.0], [-4.589, 1.987, 7.0], [-6.31, 4.306, 7.0], [-8.031, 6.624, 7.0], [-5.163, 6.955, 7.0]]}, "structure_after_dft": {"cell_A": [[0.0, 12.586, 0.0], [-10.9, -6.293, 0.0], [0.0, 0.0, 27.215]], "symbols": ["Hf", "S", "S", "Hf", "S", "S", "Hf", "S", "S", "Hf", "S", "S", "Hf", "S", "S", "Hf", "S", "S", "Hf", "S", "S", "Hf", "S", "S", "Hf", "S", "S", "Hf", "S", "S", "Hf", "S", "S", "Hf", "S", "S", "Au", "Au", "Au", "Au", "Au", "Au", "Au", "Au", "Au", "Au", "Au", "Au", "Au", "Au", "Au", "Au", "Au", "Au", "Au", "Au", "Au", "Au", "Au", "Au", "Au", "Au", "Au", "Au", "Au", "Au", "Au", "Au", "Au", "Au", "Au", "Au", "Au", "Au", "Au", "Au", "Au", "Au", "Au", "Au", "Au", "Au", "Au", "Au", "Au", "Au", "Au", "Au", "Au", "Au", "Au", "Au", "Au", "Au", "Au", "Au", "Au", "Au", "Au", "Au", "Au", "Au", "Au", "Au", "Au", "Au", "Au", "Au", "Au", "Au", "Au", "Au"], "positions_A": [[-13.306, 3.069, 18.66], [-13.309, 5.18, 20.064], [-11.505, 4.108, 17.178], [-9.676, 3.079, 18.641], [-9.669, 5.178, 20.061], [-7.861, 4.126, 17.173], [-11.488, 6.219, 18.63], [-11.484, 8.318, 20.058], [-9.672, 7.27, 17.176], [-13.296, 9.37, 18.633], [-13.3, 11.457, 20.079], [-11.485, 10.441, 17.177], [-7.852, 6.222, 18.626], [-7.855, 8.317, 20.058], [-6.015, 7.262, 17.177], [-9.67, 9.371, 18.628], [-9.661, 11.465, 20.066], [-7.855, 10.417, 17.174], [-11.487, 12.52, 18.66], [-11.483, 14.618, 20.084], [-9.695, 13.574, 17.176], [-4.213, 6.221, 18.655], [-4.228, 8.318, 20.08], [-2.398, 7.271, 17.184], [-6.036, 9.362, 18.633], [-6.039, 11.468, 20.05], [-4.213, 10.39, 17.175], [-7.858, 12.518, 18.626], [-7.848, 14.614, 20.052], [-6.04, 13.563, 17.169], [-4.221, 12.509, 18.622], [-4.221, 14.608, 20.047], [-2.399, 13.559, 17.172], [-6.033, 15.664, 18.62], [-6.04, 17.751, 20.06], [-4.199, 16.726, 17.174], [-9.756, -3.649, 14.314], [-6.888, -3.302, 14.319], [-8.607, -1.006, 14.321], [-10.316, 1.308, 14.367], [-5.735, -0.657, 14.304], [-7.454, 1.651, 14.306], [-9.165, 3.972, 14.327], [-2.857, -0.324, 14.319], [-4.593, 1.989, 14.299], [-6.317, 4.312, 14.312], [-8.034, 6.631, 14.312], [0.01, 0.001, 14.317], [-1.727, 2.313, 14.318], [-3.462, 4.638, 14.353], [-5.177, 6.974, 14.357], [-0.585, 4.95, 14.363], [-2.299, 7.29, 14.392], [-4.009, 9.626, 14.361], [-1.124, 9.941, 14.37], [-0.191, 1.656, 11.932], [-8.223, -4.306, 11.932], [-9.944, -1.987, 11.932], [-0.765, 6.624, 11.932], [-7.075, -1.656, 11.932], [-8.796, 0.662, 11.932], [-10.517, 2.981, 11.932], [-4.207, -1.325, 11.932], [-5.928, 0.994, 11.932], [-7.649, 3.312, 11.932], [-9.37, 5.63, 11.932], [-1.339, 11.592, 11.932], [-3.06, 1.325, 11.932], [-4.781, 3.643, 11.932], [-6.502, 5.962, 11.932], [-1.912, 3.974, 11.932], [-3.633, 6.293, 11.932], [-5.354, 8.611, 11.932], [-2.486, 8.943, 11.932], [-1.53, 0.662, 9.564], [-9.561, -5.299, 9.564], [-0.382, 3.312, 9.564], [-2.104, 5.63, 9.564], [-8.414, -2.65, 9.564], [-10.135, -0.331, 9.564], [-0.956, 8.28, 9.564], [-5.546, -2.318, 9.564], [-7.266, 0.0, 9.564], [-8.988, 2.318, 9.564], [-10.708, 4.637, 9.564], [-2.677, 10.599, 9.564], [-4.398, 0.331, 9.564], [-6.119, 2.65, 9.564], [-7.84, 4.968, 9.564], [-3.251, 2.981, 9.564], [-4.972, 5.299, 9.564], [-6.693, 7.618, 9.564], [-3.824, 7.949, 9.564], [-2.868, -0.331, 7.152], [0.0, 0.0, 7.152], [-1.721, 2.318, 7.152], [-3.442, 4.637, 7.152], [-9.752, -3.643, 7.152], [-0.574, 4.968, 7.152], [-2.295, 7.287, 7.152], [-6.884, -3.312, 7.152], [-8.605, -0.994, 7.152], [-10.326, 1.325, 7.152], [-1.147, 9.936, 7.152], [-4.016, 9.605, 7.152], [-5.737, -0.662, 7.152], [-7.458, 1.656, 7.152], [-9.179, 3.974, 7.152], [-4.589, 1.987, 7.152], [-6.31, 4.306, 7.152], [-8.031, 6.624, 7.152], [-5.163, 6.955, 7.152]]}}, {"contact_thickness": "5 planes", "contact_strains": [-0.004, -0.004], "area_A2": 137.18, "weight": 0.5, "values": {"electron_barrier_eV": 0.329, "hole_barrier_eV": 1.724, "work_function_of_slab_underside_eV": 5.294, "vacuum_level_change_on_adding_sheet_eV": -0.155, "rigid_work_of_separation_J_per_m2": 0.561, "spacing_between_outer_planes_A": 2.777}, "largest_force_eV_per_A": 0.018, "structure_from_learned_potential": {"cell_A": [[0.0, 12.586, 0.0], [-10.9, -6.293, 0.0], [0.0, 0.0, 29.657]], "symbols": ["Hf", "S", "S", "Hf", "S", "S", "Hf", "S", "S", "Hf", "S", "S", "Hf", "S", "S", "Hf", "S", "S", "Hf", "S", "S", "Hf", "S", "S", "Hf", "S", "S", "Hf", "S", "S", "Hf", "S", "S", "Hf", "S", "S", "Au", "Au", "Au", "Au", "Au", "Au", "Au", "Au", "Au", "Au", "Au", "Au", "Au", "Au", "Au", "Au", "Au", "Au", "Au", "Au", "Au", "Au", "Au", "Au", "Au", "Au", "Au", "Au", "Au", "Au", "Au", "Au", "Au", "Au", "Au", "Au", "Au", "Au", "Au", "Au", "Au", "Au", "Au", "Au", "Au", "Au", "Au", "Au", "Au", "Au", "Au", "Au", "Au", "Au", "Au", "Au", "Au", "Au", "Au", "Au", "Au", "Au", "Au", "Au", "Au", "Au", "Au", "Au", "Au", "Au", "Au", "Au", "Au", "Au", "Au", "Au", "Au", "Au", "Au", "Au", "Au", "Au", "Au", "Au", "Au", "Au", "Au", "Au", "Au", "Au", "Au", "Au", "Au", "Au", "Au"], "positions_A": [[-13.304, 3.068, 21.238], [-13.302, 5.18, 22.634], [-11.502, 4.105, 19.755], [-9.671, 3.079, 21.214], [-9.662, 5.182, 22.623], [-7.856, 4.118, 19.745], [-11.486, 6.215, 21.197], [-11.478, 8.315, 22.62], [-9.67, 7.268, 19.743], [-13.293, 9.365, 21.203], [-13.296, 11.453, 22.65], [-11.483, 10.442, 19.751], [-7.846, 6.22, 21.187], [-7.854, 8.316, 22.617], [-6.006, 7.26, 19.748], [-9.668, 9.37, 21.192], [-9.658, 11.46, 22.634], [-7.848, 10.421, 19.745], [-11.482, 12.519, 21.237], [-11.476, 14.619, 22.657], [-9.688, 13.572, 19.755], [-4.207, 6.218, 21.231], [-4.228, 8.32, 22.65], [-2.393, 7.27, 19.77], [-6.036, 9.362, 21.202], [-6.038, 11.466, 22.621], [-4.206, 10.393, 19.752], [-7.856, 12.52, 21.2], [-7.843, 14.617, 22.624], [-6.035, 13.561, 19.747], [-4.22, 12.505, 21.198], [-4.215, 14.608, 22.618], [-2.401, 13.559, 19.746], [-6.027, 15.662, 21.194], [-6.039, 17.754, 22.627], [-4.198, 16.723, 19.75], [-9.758, -3.643, 16.765], [-6.885, -3.292, 16.772], [-8.61, -1.0, 16.778], [-10.317, 1.312, 16.81], [-5.729, -0.651, 16.766], [-7.453, 1.655, 16.766], [-9.16, 3.976, 16.78], [-2.851, -0.322, 16.775], [-4.589, 1.998, 16.764], [-6.313, 4.323, 16.772], [-8.027, 6.64, 16.766], [0.016, 0.001, 16.771], [-1.725, 2.316, 16.774], [-3.459, 4.649, 16.798], [-5.169, 6.986, 16.8], [-0.588, 4.957, 16.805], [-2.294, 7.296, 16.832], [-4.0, 9.63, 16.804], [-1.12, 9.94, 16.812], [-0.191, 1.656, 14.34], [-8.223, -4.306, 14.34], [-9.944, -1.987, 14.34], [-0.765, 6.624, 14.34], [-7.075, -1.656, 14.34], [-8.796, 0.662, 14.34], [-10.517, 2.981, 14.34], [-4.207, -1.325, 14.34], [-5.928, 0.994, 14.34], [-7.649, 3.312, 14.34], [-9.37, 5.63, 14.34], [-1.339, 11.592, 14.34], [-3.06, 1.325, 14.34], [-4.781, 3.643, 14.34], [-6.502, 5.962, 14.34], [-1.912, 3.974, 14.34], [-3.633, 6.293, 14.34], [-5.354, 8.611, 14.34], [-2.486, 8.943, 14.34], [-1.53, 0.662, 11.915], [-9.561, -5.299, 11.915], [-0.382, 3.312, 11.915], [-2.104, 5.63, 11.915], [-8.414, -2.65, 11.915], [-10.135, -0.331, 11.915], [-0.956, 8.28, 11.915], [-5.546, -2.318, 11.915], [-7.266, 0.0, 11.915], [-8.988, 2.318, 11.915], [-10.708, 4.637, 11.915], [-2.677, 10.599, 11.915], [-4.398, 0.331, 11.915], [-6.119, 2.65, 11.915], [-7.84, 4.968, 11.915], [-3.251, 2.981, 11.915], [-4.972, 5.299, 11.915], [-6.693, 7.618, 11.915], [-3.824, 7.949, 11.915], [-2.868, -0.331, 9.481], [0.0, 0.0, 9.481], [-1.721, 2.318, 9.481], [-3.442, 4.637, 9.481], [-9.752, -3.643, 9.481], [-0.574, 4.968, 9.481], [-2.295, 7.287, 9.481], [-6.884, -3.312, 9.481], [-8.605, -0.994, 9.481], [-10.326, 1.325, 9.481], [-1.147, 9.936, 9.481], [-4.016, 9.605, 9.481], [-5.737, -0.662, 9.481], [-7.458, 1.656, 9.481], [-9.179, 3.974, 9.481], [-4.589, 1.987, 9.481], [-6.31, 4.306, 9.481], [-8.031, 6.624, 9.481], [-5.163, 6.955, 9.481], [-4.207, -1.325, 7.0], [-1.339, 11.592, 7.0], [-3.06, 1.325, 7.0], [-4.781, 3.643, 7.0], [-0.191, 1.656, 7.0], [-1.912, 3.974, 7.0], [-3.633, 6.293, 7.0], [-8.223, -4.306, 7.0], [-9.944, -1.987, 7.0], [-0.765, 6.624, 7.0], [-2.486, 8.943, 7.0], [-5.354, 8.611, 7.0], [-7.075, -1.656, 7.0], [-8.796, 0.662, 7.0], [-10.517, 2.981, 7.0], [-5.928, 0.994, 7.0], [-7.649, 3.312, 7.0], [-9.37, 5.63, 7.0], [-6.502, 5.962, 7.0]]}, "structure_after_dft": {"cell_A": [[0.0, 12.586, 0.0], [-10.9, -6.293, 0.0], [0.0, 0.0, 29.657]], "symbols": ["Hf", "S", "S", "Hf", "S", "S", "Hf", "S", "S", "Hf", "S", "S", "Hf", "S", "S", "Hf", "S", "S", "Hf", "S", "S", "Hf", "S", "S", "Hf", "S", "S", "Hf", "S", "S", "Hf", "S", "S", "Hf", "S", "S", "Au", "Au", "Au", "Au", "Au", "Au", "Au", "Au", "Au", "Au", "Au", "Au", "Au", "Au", "Au", "Au", "Au", "Au", "Au", "Au", "Au", "Au", "Au", "Au", "Au", "Au", "Au", "Au", "Au", "Au", "Au", "Au", "Au", "Au", "Au", "Au", "Au", "Au", "Au", "Au", "Au", "Au", "Au", "Au", "Au", "Au", "Au", "Au", "Au", "Au", "Au", "Au", "Au", "Au", "Au", "Au", "Au", "Au", "Au", "Au", "Au", "Au", "Au", "Au", "Au", "Au", "Au", "Au", "Au", "Au", "Au", "Au", "Au", "Au", "Au", "Au", "Au", "Au", "Au", "Au", "Au", "Au", "Au", "Au", "Au", "Au", "Au", "Au", "Au", "Au", "Au", "Au", "Au", "Au", "Au"], "positions_A": [[-13.3, 3.07, 21.031], [-13.304, 5.183, 22.426], [-11.502, 4.106, 19.539], [-9.67, 3.08, 21.006], [-9.663, 5.18, 22.421], [-7.856, 4.128, 19.531], [-11.483, 6.22, 20.992], [-11.478, 8.318, 22.418], [-9.667, 7.271, 19.534], [-13.29, 9.372, 20.997], [-13.294, 11.456, 22.444], [-11.479, 10.447, 19.537], [-7.846, 6.223, 20.988], [-7.85, 8.318, 22.417], [-6.005, 7.262, 19.537], [-9.664, 9.372, 20.99], [-9.653, 11.466, 22.428], [-7.85, 10.418, 19.532], [-11.481, 12.522, 21.03], [-11.475, 14.62, 22.451], [-9.693, 13.577, 19.537], [-4.206, 6.222, 21.025], [-4.224, 8.32, 22.445], [-2.392, 7.273, 19.549], [-6.03, 9.362, 20.998], [-6.033, 11.47, 22.41], [-4.206, 10.386, 19.534], [-7.852, 12.519, 20.988], [-7.84, 14.616, 22.412], [-6.035, 13.564, 19.526], [-4.214, 12.51, 20.984], [-4.216, 14.609, 22.406], [-2.392, 13.56, 19.53], [-6.027, 15.666, 20.981], [-6.035, 17.751, 22.421], [-4.189, 16.731, 19.533], [-9.758, -3.652, 16.737], [-6.889, -3.3, 16.743], [-8.608, -1.01, 16.744], [-10.314, 1.302, 16.797], [-5.735, -0.656, 16.724], [-7.454, 1.648, 16.727], [-9.163, 3.97, 16.752], [-2.855, -0.323, 16.742], [-4.595, 1.988, 16.718], [-6.32, 4.313, 16.733], [-8.035, 6.631, 16.735], [0.012, 0.001, 16.74], [-1.73, 2.311, 16.741], [-3.468, 4.638, 16.783], [-5.182, 6.978, 16.788], [-0.589, 4.944, 16.793], [-2.3, 7.289, 16.821], [-4.008, 9.63, 16.791], [-1.12, 9.941, 16.8], [-0.191, 1.656, 14.356], [-8.223, -4.306, 14.356], [-9.944, -1.987, 14.356], [-0.765, 6.624, 14.356], [-7.075, -1.656, 14.356], [-8.796, 0.662, 14.356], [-10.517, 2.981, 14.356], [-4.207, -1.325, 14.356], [-5.928, 0.994, 14.356], [-7.649, 3.312, 14.356], [-9.37, 5.63, 14.356], [-1.339, 11.592, 14.356], [-3.06, 1.325, 14.356], [-4.781, 3.643, 14.356], [-6.502, 5.962, 14.356], [-1.912, 3.974, 14.356], [-3.633, 6.293, 14.356], [-5.354, 8.611, 14.356], [-2.486, 8.943, 14.356], [-1.53, 0.662, 11.986], [-9.561, -5.299, 11.986], [-0.382, 3.312, 11.986], [-2.104, 5.63, 11.986], [-8.414, -2.65, 11.986], [-10.135, -0.331, 11.986], [-0.956, 8.28, 11.986], [-5.546, -2.318, 11.986], [-7.266, 0.0, 11.986], [-8.988, 2.318, 11.986], [-10.708, 4.637, 11.986], [-2.677, 10.599, 11.986], [-4.398, 0.331, 11.986], [-6.119, 2.65, 11.986], [-7.84, 4.968, 11.986], [-3.251, 2.981, 11.986], [-4.972, 5.299, 11.986], [-6.693, 7.618, 11.986], [-3.824, 7.949, 11.986], [-2.868, -0.331, 9.613], [0.0, 0.0, 9.613], [-1.721, 2.318, 9.613], [-3.442, 4.637, 9.613], [-9.752, -3.643, 9.613], [-0.574, 4.968, 9.613], [-2.295, 7.287, 9.613], [-6.884, -3.312, 9.613], [-8.605, -0.994, 9.613], [-10.326, 1.325, 9.613], [-1.147, 9.936, 9.613], [-4.016, 9.605, 9.613], [-5.737, -0.662, 9.613], [-7.458, 1.656, 9.613], [-9.179, 3.974, 9.613], [-4.589, 1.987, 9.613], [-6.31, 4.306, 9.613], [-8.031, 6.624, 9.613], [-5.163, 6.955, 9.613], [-4.207, -1.325, 7.195], [-1.339, 11.592, 7.195], [-3.06, 1.325, 7.195], [-4.781, 3.643, 7.195], [-0.191, 1.656, 7.195], [-1.912, 3.974, 7.195], [-3.633, 6.293, 7.195], [-8.223, -4.306, 7.195], [-9.944, -1.987, 7.195], [-0.765, 6.624, 7.195], [-2.486, 8.943, 7.195], [-5.354, 8.611, 7.195], [-7.075, -1.656, 7.195], [-8.796, 0.662, 7.195], [-10.517, 2.981, 7.195], [-5.928, 0.994, 7.195], [-7.649, 3.312, 7.195], [-9.37, 5.63, 7.195], [-6.502, 5.962, 7.195]]}}], "run_times": ["starting structure from the learned potential PET-MAD, 2 runs (112 to 131 atoms): 37 to 41 s each on 16 vCPUs (AMD EPYC, Intel Xeon).", "r²SCAN+rVV10 relaxation in our DFT code, 2 runs (112 to 131 atoms): 684 to 1,021 s each on 60 vCPUs (AMD EPYC).", "r²SCAN+rVV10 single point in our DFT code, 2 runs (112 to 131 atoms): 319 to 354 s each on 60 vCPUs (AMD EPYC).", "r²SCAN+rVV10 single points on the whole and its two parts in our DFT code, 2 runs (112 to 131 atoms): 314 to 341 s each on 60 vCPUs (AMD EPYC)."]}